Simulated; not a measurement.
{"formula": "SrCa2AsN", "space_group": "P4/mmm", "property": "Bader charges", "method": {"name": "r²SCAN, with Bader's analysis of the density", "program": "our DFT code", "known_error": "In our tests on over 100 crystals, our DFT code's and VASP's mean charges of an element differed by 0.01 e in the median, and by about 0.3 e at most, in perchlorates, where our DFT code's match a calculation with all the electrons."}, "notes": ["A Bader charge is not an oxidation state: in a salt it's usually smaller, and in an alloy it also counts how the atoms share the space.", "Our own script averages the atoms' charges, and gives any maximum of the density on a bond between two like atoms of a non-metal or metalloid to those atoms."], "values": {"mean_charges_e": {"Sr": 1.37, "Ca": 1.4, "As": -2.12, "N": -2.05}, "mean_basin_volumes_Å3": {"Sr": 18.8, "Ca": 14.7, "As": 47.3, "N": 19.4}}, "structure": {"cell": {"a": 4.767, "c": 5.061}, "sites": [["Sr", "1a", 0, 0, 0], ["Ca", "2e", 0, 0.5, 0.5], ["As", "1c", 0.5, 0.5, 0], ["N", "1b", 0, 0, 0.5]], "relaxed_in": "r²SCAN", "starting_structure": "a calculated one from the Alexandria database"}, "ground_state": {"method": "r²SCAN", "program": "our DFT code", "energy_above_hull_meV_per_atom": 32, "magnetic_order": "none"}, "notes_on_the_results": {"notes": ["The remaining notes are on the crystal's structure and ground state.", "At its size, the gap in r²SCAN is typically 20 to 40% too narrow, by our tests, and can be under half the real one."]}, "run_times": {"this_property": ["Our DFT code, r²SCAN single point with Bader charges (5 atoms, 320 k-points): 8 s on 4 vCPUs (AMD EPYC)."]}}